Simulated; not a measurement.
{"formula": "Fe2(OH)3Cl", "space_group": "P2_1/c", "property": "magnetic ordering temperature, exchange couplings and magnons", "method": {"name": "r²SCAN+U (U = 2.5 eV on Fe) fit to collinear orders' energies, with a classical Monte Carlo", "program": "The DFT code and UppASD 6.0.2", "known_error": "On oxides and fluorides with a U it was mostly too low, and came within a quarter of the measured ordering temperature for 7 of 9 in our first test but only 1 of 11 in a second, where it gave 0.1 to 2 times the measured one, and it was far too high for a ferromagnetic iodide."}, "notes": ["These values belong to the calculated collinear order, which may well not be the real one, and another order would have others.", "The couplings are from the energies of collinear orders, with the relaxed crystal held. 79 runs were made, in cells of up to 72 atoms. The k-meshes have 12 to 24 points.", "The model leaves out anisotropy, which can hold a collinear order against a small gain.", "The Curie–Weiss temperature is much rougher than an ordering temperature, and can have the wrong sign where couplings compete.", "A coupling's neighbours are the number of such pairs that an atom of its first site has, on average.", "With the same couplings, quantum spins S would have mean-field and Curie–Weiss temperatures (S + 1)/S times as large as these classical ones.", "With a U the couplings and magnons may still be too strong. Classical spins order too low, which can hide that in the temperature.", "An element's sites are numbered as they come in the structure.", "The remaining notes are on the crystal's structure and ground state.", "In our tests on oxides, the gap in r²SCAN with a U missed measured ones by 0.5 eV on average, and was about as often too wide as too narrow.", "r²SCAN+U can choose the wrong magnetic order, or give one to a crystal that really has none.", "With a U, an order of the d orbitals can distort a crystal far more than it really does."], "structure": {"cell": {"a": 6.996, "b": 9.334, "c": 6.311, "beta": 90.49}, "sites": [["Fe", "2a", 0, 0, 0], ["Fe", "2b", 0.5, 0, 0], ["Fe", "4e", 0.2497, 0.247, 0.3073], ["O", "4e", 0.0554, 0.2203, 0.0673], ["O", "4e", 0.2395, 0.0201, 0.8211], ["O", "4e", 0.4508, 0.215, 0.0457], ["H", "4e", 0.0508, 0.714, 0.9229], ["H", "4e", 0.2422, 0.519, 0.1795], ["H", "4e", 0.4428, 0.7197, 0.938], ["Cl", "4e", 0.2569, 0.5355, 0.8131]], "relaxed_in": "r²SCAN+U (U = 2.5 eV on Fe)", "starting_structure": "a measured one from the Crystallography Open Database"}, "values": {"curie_temperature_K": null, "mean_field_temperature_K": null, "curie_weiss_temperature_K": -19, "model_keeps_the_order": false, "magnon_bandwidth_meV": null, "mean_spins_with_what_they_induce_μB": {"Fe2": 4.0, "Fe1": 4.0, "Fe3": 4.0}, "chief_couplings": [{"pair": "Fe3–Fe3", "distance_Å": 3.16, "neighbours": 2, "spins": "opposed", "J_meV": -0.26}, {"pair": "Fe3–Fe3", "distance_Å": 6.27, "neighbours": 1, "spins": "opposed", "J_meV": -0.26}, {"pair": "Fe3–Fe3", "distance_Å": 6.29, "neighbours": 1, "spins": "opposed", "J_meV": -0.17}, {"pair": "Fe3–Fe3", "distance_Å": 6.31, "neighbours": 2, "spins": "parallel", "J_meV": -0.18}, {"pair": "Fe3–Fe3", "distance_Å": 6.35, "neighbours": 1, "spins": "opposed", "J_meV": -0.19}, {"pair": "Fe3–Fe3", "distance_Å": 6.37, "neighbours": 1, "spins": "opposed", "J_meV": -0.12}, {"pair": "Fe3–Fe3", "distance_Å": 6.95, "neighbours": 1, "spins": "opposed", "J_meV": -0.06}, {"pair": "Fe3–Fe3", "distance_Å": 6.99, "neighbours": 1, "spins": "opposed", "J_meV": -0.05}, {"pair": "Fe2–Fe3", "distance_Å": 3.18, "neighbours": 2, "spins": "half opposed", "J_meV": -0.14}, {"pair": "Fe2–Fe3", "distance_Å": 3.49, "neighbours": 2, "spins": "half opposed", "J_meV": -0.75}, {"pair": "Fe2–Fe3", "distance_Å": 5.89, "neighbours": 2, "spins": "half opposed", "J_meV": -0.07}, {"pair": "Fe2–Fe3", "distance_Å": 5.89, "neighbours": 2, "spins": "half opposed", "J_meV": -0.04}, {"pair": "Fe1–Fe3", "distance_Å": 3.19, "neighbours": 2, "spins": "half opposed", "J_meV": 0.51}, {"pair": "Fe1–Fe3", "distance_Å": 3.47, "neighbours": 2, "spins": "half opposed", "J_meV": -1.43}, {"pair": "Fe1–Fe3", "distance_Å": 5.25, "neighbours": 1, "spins": "opposed", "J_meV": 0.04}, {"pair": "Fe1–Fe3", "distance_Å": 5.26, "neighbours": 1, "spins": "parallel", "J_meV": 0.04}, {"pair": "Fe1–Fe3", "distance_Å": 5.87, "neighbours": 2, "spins": "half opposed", "J_meV": -0.05}, {"pair": "Fe1–Fe3", "distance_Å": 7.17, "neighbours": 1, "spins": "opposed", "J_meV": 0.05}, {"pair": "Fe1–Fe3", "distance_Å": 7.19, "neighbours": 1, "spins": "parallel", "J_meV": 0.05}, {"pair": "Fe2–Fe1", "distance_Å": 3.5, "neighbours": 2, "spins": "opposed", "J_meV": -1.9}, {"pair": "Fe2–Fe1", "distance_Å": 6.63, "neighbours": 2, "spins": "opposed", "J_meV": -0.11}, {"pair": "Fe2–Fe1", "distance_Å": 6.63, "neighbours": 2, "spins": "opposed", "J_meV": -0.09}, {"pair": "Fe2–Fe1", "distance_Å": 6.63, "neighbours": 2, "spins": "opposed", "J_meV": -0.07}, {"pair": "Fe2–Fe1", "distance_Å": 6.63, "neighbours": 2, "spins": "opposed", "J_meV": -0.06}, {"pair": "Fe1–Fe1", "distance_Å": 5.62, "neighbours": 2, "spins": "parallel", "J_meV": 0.07}, {"pair": "Fe1–Fe1", "distance_Å": 5.64, "neighbours": 2, "spins": "parallel", "J_meV": 0.07}, {"pair": "Fe1–Fe1", "distance_Å": 6.31, "neighbours": 2, "spins": "parallel", "J_meV": -0.19}, {"pair": "Fe2–Fe2", "distance_Å": 5.63, "neighbours": 4, "spins": "parallel", "J_meV": 0.06}, {"pair": "Fe2–Fe2", "distance_Å": 6.31, "neighbours": 2, "spins": "parallel", "J_meV": -0.13}]}, "ground_state": {"method": "r²SCAN+U", "program": "dft", "energy_above_hull_meV_per_atom": 0, "magnetic_order": "ferrimagnetic"}, "notes_on_the_results": {"notes": ["They are fitted to E = −Σ J e·e over pairs of unit vectors, so a positive J favours parallel spins. There are 42 couplings, out to 7.5 Å, which take in those of longer bonds. Of the couplings, 16 are too small to tell from none, and taken as none. The fit has no separate term for one bond within that reach, at 7.24 Å, so its coupling is either missing or taken in by others. The fit misses the energies by 0.05 meV per spin, where those energies span 4.2 meV per spin. So large a misfit could hide weak couplings that matter, so the results are rough. One of the orders lies 0.22 meV per spin below the calculated order.", "All of one atom's couplings add up to: Fe2 +4.44, Fe1 +4.34, Fe3 +1.01 meV. In such a sum each counts as positive where it favours this order. In the model, parallel spins lie 3.8 meV per spin above this order, with the structure held.", "Cooled in UppASD, the model ends in a spiral or canted state, 0.37 meV per spin below this order. That gain is 21.5% of the cooled state's energy. In that state the Fe1–Fe3 pairs at 3.47 Å that are parallel in this order have a mean cosine of −0.77, and the Fe2–Fe3 pairs at 3.49 Å that are opposed in this order have a mean cosine of +0.40.", "In a classical Monte Carlo (UppASD) the cooled state orders at 5.0 K, against 18 K in mean field. Since that state isn't the collinear order that was calculated, neither of its temperatures is given as a value.", "The remaining notes are on the crystal's structure and ground state.", "The crystal's relaxation began in space group Pnma with 36 atoms in the primitive cell, and didn't keep that symmetry.", "Its opposed Fe moments are equal, as in an antiferromagnet, and it counts as ferrimagnetic only because no symmetry relates their sites."]}, "run_times": {"this_property": ["r²SCAN+U single point, 79 runs (spin-polarised): from 19 s (36 atoms, 24 k-points) to 1.9 min (72 atoms, 16 k-points) on 16 vCPUs, summing to 50 min.", "UppASD, classical Heisenberg Monte Carlo temperature scan with the model's ground state (8 spins and 88 couplings per cell, supercells of some thousands of spins): 29 s on 16 vCPUs (Intel Xeon).", "Together these used 13 vCPU-hours."]}}